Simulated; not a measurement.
{"formula": "LiPF", "space_group": "P-3m1", "property": "refractive index and optical absorption", "method": {"name": "r²SCAN+rVV10 by independent particles, moved to HSE06's gap, without excitons, local fields, phonons or spin–orbit coupling", "program": "dft", "known_error": "In our tests on 54 crystals with direct gaps over 1.2 eV, it missed the refractive index measured below the gap by 3% on average, while Abbe numbers were about a quarter too high, and absorption near the edge was often only half the measured."}, "notes": ["Local fields would lower the index and the absorption most for light polarised perpendicular to its layers. In our tests on four layered semiconductors, that index less the one within the layers was 0.2 to 0.6 too high, so a large birefringence may be half the real one, and a small one many times too small or of the wrong sign.", "The onsets share the error of HSE06's gap. In our tests on 150 semiconductors to which it gave 1 to 4 eV, HSE06 missed the measured gap by 0.3 eV on average, and was up to about 1 eV too narrow in ionic ones.", "Coordinates of k are in the reciprocal axes of the conventional cell.", "The remaining notes are on the crystal's structure and ground state.", "The gap in r²SCAN+rVV10 is typically 20 to 30% too narrow, by our tests."], "values": {"refractive_index_at_long_wavelengths": 2.26, "electronic_permittivity": 5.09, "refractive_index_at_589_nm": 2.4, "refractive_index_at_589_nm_by_polarisation": {"across c": 2.61, "along c": 1.94}, "birefringence_at_long_wavelengths": 0.524, "birefringence_at_589_nm": 0.666, "abbe_number": 10, "onset_of_direct_absorption_at_1_per_μm_eV": 3.03, "onset_above_band_gap_eV": 0.28, "onset_of_direct_absorption_at_10_per_μm_eV": 4.04, "direct_absorption_at_589_nm_per_μm": 0, "efficiency_of_an_ideal_solar_cell_0.5_μm_thick_by_direct_absorption_percent": 3.8}, "structure": {"cell": {"a": 3.23, "c": 9.19}, "sites": [["Li", "2d", "1/3", "2/3", 0.1034], ["P", "2d", "1/3", "2/3", 0.4331], ["F", "2d", "1/3", "2/3", 0.8884]], "relaxed_in": "r²SCAN+rVV10", "starting_structure": "a calculated one from the Alexandria database"}, "ground_state": {"method": "r²SCAN+rVV10", "program": "dft", "energy_above_hull_meV_per_atom": 93, "magnetic_order": "none"}, "notes_on_the_results": {"notes": ["Every transition is moved up by 0.60 eV, which makes the least direct gap 3.03 eV, as in HSE06. The band gap in HSE06 is 2.74 eV, and without phonons nothing is absorbed between the two.", "The transition across r²SCAN+rVV10's least direct gap, at a point near k = (0.3, 0, 0.02), is weak: its Kane energy 2|p|²/m is 0.91 eV, as a mean over polarisations (1.4 across c and 0.01 along c). The first transition at that point whose mean Kane energy is 1 eV or more lies 1.80 eV higher.", "Some polarisation reaches 1 per μm at 3.03 eV, and at 4.13 eV all of them do, a spread of 1.10 eV. By axis, it is first reached at 3.03 eV across c and 4.13 eV along c.", "Up to 10 eV, the mean ε₂, smoothed by 0.1 eV, has peaks of 13 at 5.0 eV and 9.3 at 8.7 eV.", "Sunlight (AM1.5G) offers 3.6 mA/cm² above the band gap of 2.74 eV, of which a film 500 nm thick on a mirror, with no reflection at its front, absorbs 1.7 by direct transitions. With only the radiative loss of a perfect absorber with that gap, a film's efficiency would be 3.8%."]}, "run_times": {"this_property": ["HSE06 single point with band energies (6 atoms, 144 k-points, bands at 8 k-points): 10 s on 16 vCPUs (Intel Xeon).", "r²SCAN+rVV10 single point with independent-particle optics (6 atoms, 225 k-points, 34 bands, k·p interpolation between the k-points): 23 s on 4 vCPUs (Intel Xeon).", "r²SCAN+rVV10 single point with independent-particle optics (6 atoms, 225 k-points, 1 k-point for the optics, 10 empty bands): 8 s on 4 vCPUs (Intel Xeon).", "Together these used 4.7 vCPU-minutes."]}}